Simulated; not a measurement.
{"formula": "Y2FeCuC", "space_group": "P4/mmm", "property": "optical response and colour of a metal", "method": {"name": "r²SCAN", "program": "dft", "known_error": "In our tests on 21 metals, its reflectance near 633 nm missed the measured one by 4 percentage points in the median, but by 19 to 28 in copper, TiN and AuAl₂, and in an earlier test by 38 in VN."}, "notes": ["The spectrum is that of independent particles, without local fields or spin–orbit coupling. The free electrons' damping isn't calculated, but taken as 0.1 eV. The transitions between bands are smeared by 0.1 eV, and their lifetimes, which would smooth peaks and dips, are left out.", "A reflectance is a flat surface's at normal incidence, and the colour is that of its mirror reflection in daylight. They and ε are means over polarisations. The film is free-standing and has that mean ε, and the sunlight is AM1.5G. The sphere is far smaller than the wavelength, and a value for a range is a mean over photon energy.", "r²SCAN puts the filled d bands of Cu too high, so any transitions from them begin too low, in a true metal by some tenths of an eV. These are the figures of the magnetic order that is given, and can change much with that order. The plasma energy and colour can be far off if the moments are false.", "The lowest plasmon is taken as the first energy at which ε₁ rises through zero with an ε₂ under 2, or under 5 if that zero is sharp. The strongest peak of energy loss can lie far higher. Over 8 eV ε₁ often grazes zero, so the plasmon can be many eV wide, and another zero could have counted. Its energy hasn't been tested against measurement.", "The remaining notes are on the crystal's structure and ground state.", "r²SCAN puts the magnetic metals Cr, Fe and Co too low in energy beside many of their compounds, so one that has been made can seem unstable, most of all where that element is among its competing phases.", "r²SCAN can give a metal moments that are too large, or that the real one lacks, and can choose the wrong order."], "structure": {"cell": {"a": 4.939, "c": 3.695}, "sites": [["Y", "2e", 0, 0.5, 0.5], ["Fe", "1a", 0, 0, 0], ["Cu", "1c", 0.5, 0.5, 0], ["C", "1b", 0, 0, 0.5]], "relaxed_in": "r²SCAN", "starting_structure": "a calculated one from the Alexandria database"}, "values": {"unscreened_plasma_energy_of_free_electrons_eV": 2.77, "polarisation_of_plasmon_and_onset": "none, as they are those of the mean ε", "lowest_plasmon_eV": 13.9, "interband_onset_eV": null, "reflectance_percent": {"450 nm": 44, "550 nm": 46, "633 nm": 45, "650 nm": 44}, "permittivity_at_633_nm": {"ε1": 4.8, "ε2": 16}, "interband_ε2": {"0.5 eV": 52, "0.75 eV": 30, "1 eV": 24, "1.25 eV": 13, "1.5 eV": 11, "2 eV": 16, "3 eV": 11, "5 eV": 5.5}, "colour_CIELAB": {"L*": 74, "a*": -2, "b*": 2, "C*": 3}, "sunlight_absorbed_by_an_opaque_piece_percent": 50, "daylight_through_a_10_nm_film_percent": 29, "width_of_hyperbolic_range_eV": 0.0, "absorption_of_a_small_sphere_in_water_um2_per_um3": {"400 to 700 nm": 17, "700 to 1350 nm": 8.8}, "mean_interband_ε2_from_800_to_2500_nm": 23}, "ground_state": {"method": "r²SCAN", "program": "dft", "energy_above_hull_meV_per_atom": 26, "magnetic_order": "antiferromagnetic"}, "notes_on_the_results": {"notes": ["The free electrons' plasma energy is 2.77 eV (2.7 across c and 2.8 along c). The mean ε₁ first rises through zero at 1.37 eV, but with an ε₂ of 11 that is too damped to count as a plasmon. The lowest zero that is sharp, or has little loss, is the plasmon at 13.90 eV.", "Up to 8 eV, the mean ε₂ of the transitions between bands has a local peak of 15 at 2.2 eV. It is already over 1 at 0.3 eV, the lowest energy that is looked at, so no onset is given. A clear window, in which it stays under 1 just above the plasmon, is looked for only where the plasmon lies under 5 eV.", "At 633 nm, depending on the polarisation, it reflects 42% across c and 51% along c, a contrast of 10 points by the unrounded values.", "Between 0.5 and 5 eV, a small sphere of it in water absorbs with its most prominent peak at 1.38 eV, where its cross-section for each volume is 13 μm² per μm³ and ε is −2.6 + 9.5i for the polarisation that absorbs most. By 5 eV that cross-section has risen further, to 77. The sphere's plasmon needs ε₁ near −3.5 and a small ε₂.", "From 2.45 eV to 3.83 eV, ε₁ is negative for one polarisation and positive for another, and that is the widest of several such stretches. But to count as hyperbolic it has to be larger in size than ε₂ in both, and no such range is 0.05 eV wide. Within that stretch it comes nearest at 2.76 eV, where ε is 2.1 + 10i across c and −4.1 + 16i along c."]}, "run_times": {"this_property": ["r²SCAN single point with independent-particle optics (10 atoms, 490 k-points, 245-point k-mesh for the optics, 147 bands, k·p interpolation between the k-points, spin-polarised): 52 s on 16 vCPUs (AMD EPYC)."]}}